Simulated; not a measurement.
{"formula": "SrCaFe(PO4)2", "space_group": "P-1", "property": "infrared spectrum", "method": {"name": "r²SCAN+U (U = 2.5 eV on Fe), from the harmonic vibrations at Γ and the Born charges, with those charges from Berry phases, and with the electronic permittivity in HSE06", "program": "dft", "known_error": "In our tests of r²SCAN on 200 measured infrared and Raman lines of 41 crystals, half of the frequencies were within 1.6% and nine in ten within 7%, soft ones worst, but no intensity was compared with a measurement; none of those tests was on a magnet."}, "notes": ["In our tests HSE06's electronic permittivity was 5% below the measured one in MnO, and 7 to 25% below PBEsol+U's in four oxides.", "By symmetry, the optical modes are 39Ag, seen in Raman spectra alone; and 36Au, seen in infrared spectra alone.", "Only a few kinds of bond are examined in naming a mode's motion, so it may also stretch others.", "The lines are at their harmonic, transverse frequencies. Stability away from Γ wasn't calculated. Intensities are areas, averaged over directions and for a mole of the formula as it's written. A relative one has the largest as 100, and is null where symmetry forbids the line. Only the main shares of the kinetic energy are given.", "The remaining notes are on the crystal's structure and ground state.", "In our tests on oxides, the gap in r²SCAN with a U missed measured ones by 0.5 eV on average, and was about as often too wide as too narrow.", "r²SCAN+U can choose the wrong magnetic order, or give one to a crystal that really has none."], "caution": "Some of these results are doubtful; see the notes after them.", "values": {"infrared_active_lines": 36, "strongest_line_cm-1": 1093, "its_intensity_km_per_mol": 952, "total_intensity_km_per_mol": 8209, "highest_polar_longitudinal_frequency_cm-1": 1160, "lines": [{"frequency_cm-1": 66, "symmetry": "Ag", "relative_intensity": null, "raman_active": true, "kinetic_energy": "Sr 51%, O 28%"}, {"frequency_cm-1": 93, "symmetry": "Ag", "relative_intensity": null, "raman_active": true, "kinetic_energy": "O 31%, Sr 26%, Ca 20%"}, {"frequency_cm-1": 98, "symmetry": "Au", "relative_intensity": 2, "raman_active": false, "kinetic_energy": "Sr 52%, Fe 28%, O 16%"}, {"frequency_cm-1": 105, "symmetry": "Au", "relative_intensity": 3, "raman_active": false, "kinetic_energy": "O 36%, Sr 33%, Ca 21%"}, {"frequency_cm-1": 108, "symmetry": "Ag", "relative_intensity": null, "raman_active": true, "kinetic_energy": "O 57%, P 20%, Ca 18%", "motion": "shifts PO₄ groups"}, {"frequency_cm-1": 115, "symmetry": "Au", "relative_intensity": 7, "raman_active": false, "kinetic_energy": "Sr 37%, Fe 31%, O 23%"}, {"frequency_cm-1": 118, "symmetry": "Ag", "relative_intensity": null, "raman_active": true, "kinetic_energy": "O 34%, Fe 23%, Sr 19%"}, {"frequency_cm-1": 120, "symmetry": "Ag", "relative_intensity": null, "raman_active": true, "kinetic_energy": "Sr 48%, O 18%, Fe 17%"}, {"frequency_cm-1": 129, "symmetry": "Au", "relative_intensity": 3, "raman_active": false, "kinetic_energy": "O 55%, Ca 21%"}, {"frequency_cm-1": 134, "symmetry": "Ag", "relative_intensity": null, "raman_active": true, "kinetic_energy": "Sr 79%"}, {"frequency_cm-1": 137, "symmetry": "Au", "relative_intensity": 9, "raman_active": false, "kinetic_energy": "O 54%, Sr 24%"}, {"frequency_cm-1": 144, "symmetry": "Ag", "relative_intensity": null, "raman_active": true, "kinetic_energy": "O 59%, Sr 25%"}, {"frequency_cm-1": 150, "symmetry": "Ag", "relative_intensity": null, "raman_active": true, "kinetic_energy": "Fe 46%, O 37%"}, {"frequency_cm-1": 159, "symmetry": "Au", "relative_intensity": 9, "raman_active": false, "kinetic_energy": "O 39%, Fe 28%"}, {"frequency_cm-1": 166, "symmetry": "Ag", "relative_intensity": null, "raman_active": true, "kinetic_energy": "O 37%, Fe 21%, P 18%"}, {"frequency_cm-1": 171, "symmetry": "Au", "relative_intensity": 17, "raman_active": false, "kinetic_energy": "O 50%, Fe 16%"}, {"frequency_cm-1": 177, "symmetry": "Ag", "relative_intensity": null, "raman_active": true, "kinetic_energy": "O 45%, Fe 45%"}, {"frequency_cm-1": 181, "symmetry": "Au", "relative_intensity": 7, "raman_active": false, "kinetic_energy": "O 73%", "motion": "turns PO₄ groups"}, {"frequency_cm-1": 185, "symmetry": "Ag", "relative_intensity": null, "raman_active": true, "kinetic_energy": "O 59%, Sr 23%"}, {"frequency_cm-1": 189, "symmetry": "Au", "relative_intensity": 12, "raman_active": false, "kinetic_energy": "O 57%, Sr 18%"}, {"frequency_cm-1": 202, "symmetry": "Ag", "relative_intensity": null, "raman_active": true, "kinetic_energy": "O 75%"}, {"frequency_cm-1": 212, "symmetry": "Ag", "relative_intensity": null, "raman_active": true, "kinetic_energy": "O 76%", "motion": "turns PO₄ groups"}, {"frequency_cm-1": 215, "symmetry": "Ag", "relative_intensity": null, "raman_active": true, "kinetic_energy": "O 63%"}, {"frequency_cm-1": 217, "symmetry": "Au", "relative_intensity": 11, "raman_active": false, "kinetic_energy": "O 48%, Fe 21%"}, {"frequency_cm-1": 221, "symmetry": "Au", "relative_intensity": 5, "raman_active": false, "kinetic_energy": "O 72%"}, {"frequency_cm-1": 224, "symmetry": "Au", "relative_intensity": 23, "raman_active": false, "kinetic_energy": "O 66%, Fe 21%"}, {"frequency_cm-1": 234, "symmetry": "Ag", "relative_intensity": null, "raman_active": true, "kinetic_energy": "O 76%, P 20%"}, {"frequency_cm-1": 235, "symmetry": "Au", "relative_intensity": 6, "raman_active": false, "kinetic_energy": "O 73%"}, {"frequency_cm-1": 248, "symmetry": "Ag", "relative_intensity": null, "raman_active": true, "kinetic_energy": "O 62%, Fe 19%"}, {"frequency_cm-1": 262, "symmetry": "Ag", "relative_intensity": null, "raman_active": true, "kinetic_energy": "O 34%, Ca 28%, Fe 26%"}, {"frequency_cm-1": 262, "symmetry": "Au", "relative_intensity": 19, "raman_active": false, "kinetic_energy": "O 65%, Ca 21%"}, {"frequency_cm-1": 278, "symmetry": "Au", "relative_intensity": 13, "raman_active": false, "kinetic_energy": "O 46%, Ca 39%"}, {"frequency_cm-1": 285, "symmetry": "Au", "relative_intensity": 11, "raman_active": false, "kinetic_energy": "O 59%, Ca 28%"}, {"frequency_cm-1": 289, "symmetry": "Ag", "relative_intensity": null, "raman_active": true, "kinetic_energy": "O 47%, Ca 38%"}, {"frequency_cm-1": 295, "symmetry": "Ag", "relative_intensity": null, "raman_active": true, "kinetic_energy": "O 47%, Ca 39%"}, {"frequency_cm-1": 300, "symmetry": "Au", "relative_intensity": 23, "raman_active": false, "kinetic_energy": "O 43%, Ca 43%"}, {"frequency_cm-1": 303, "symmetry": "Ag", "relative_intensity": null, "raman_active": true, "kinetic_energy": "O 62%, Ca 29%"}, {"frequency_cm-1": 323, "symmetry": "Ag", "relative_intensity": null, "raman_active": true, "kinetic_energy": "O 59%, Fe 16%"}, {"frequency_cm-1": 336, "symmetry": "Au", "relative_intensity": 19, "raman_active": false, "kinetic_energy": "O 51%, Fe 34%", "motion": "stretches Fe–O"}, {"frequency_cm-1": 420, "symmetry": "Ag", "relative_intensity": null, "raman_active": true, "kinetic_energy": "O 98%", "motion": "bends PO₄ groups"}, {"frequency_cm-1": 426, "symmetry": "Ag", "relative_intensity": null, "raman_active": true, "kinetic_energy": "O 95%", "motion": "bends PO₄ groups"}, {"frequency_cm-1": 427, "symmetry": "Au", "relative_intensity": 2, "raman_active": false, "kinetic_energy": "O 94%", "motion": "bends PO₄ groups"}, {"frequency_cm-1": 431, "symmetry": "Au", "relative_intensity": 1, "raman_active": false, "kinetic_energy": "O 98%", "motion": "bends PO₄ groups"}, {"frequency_cm-1": 439, "symmetry": "Ag", "relative_intensity": null, "raman_active": true, "kinetic_energy": "O 97%", "motion": "bends PO₄ groups"}, {"frequency_cm-1": 441, "symmetry": "Au", "relative_intensity": 3, "raman_active": false, "kinetic_energy": "O 96%", "motion": "bends PO₄ groups"}, {"frequency_cm-1": 472, "symmetry": "Ag", "relative_intensity": null, "raman_active": true, "kinetic_energy": "O 95%", "motion": "bends PO₄ groups"}, {"frequency_cm-1": 477, "symmetry": "Au", "relative_intensity": 0, "raman_active": false, "kinetic_energy": "O 93%", "motion": "bends PO₄ groups"}, {"frequency_cm-1": 546, "symmetry": "Au", "relative_intensity": 16, "raman_active": false, "kinetic_energy": "O 75%, P 24%", "motion": "bends PO₄ groups"}, {"frequency_cm-1": 547, "symmetry": "Ag", "relative_intensity": null, "raman_active": true, "kinetic_energy": "O 75%, P 24%", "motion": "bends PO₄ groups"}, {"frequency_cm-1": 552, "symmetry": "Au", "relative_intensity": 28, "raman_active": false, "kinetic_energy": "O 74%, P 25%", "motion": "bends PO₄ groups"}, {"frequency_cm-1": 555, "symmetry": "Ag", "relative_intensity": null, "raman_active": true, "kinetic_energy": "O 74%, P 25%", "motion": "bends PO₄ groups"}, {"frequency_cm-1": 559, "symmetry": "Au", "relative_intensity": 20, "raman_active": false, "kinetic_energy": "O 77%, P 21%", "motion": "bends PO₄ groups"}, {"frequency_cm-1": 566, "symmetry": "Au", "relative_intensity": 10, "raman_active": false, "kinetic_energy": "O 73%, P 25%", "motion": "bends PO₄ groups"}, {"frequency_cm-1": 567, "symmetry": "Ag", "relative_intensity": null, "raman_active": true, "kinetic_energy": "O 77%, P 22%", "motion": "bends PO₄ groups"}, {"frequency_cm-1": 574, "symmetry": "Ag", "relative_intensity": null, "raman_active": true, "kinetic_energy": "O 79%, P 20%", "motion": "bends PO₄ groups"}, {"frequency_cm-1": 592, "symmetry": "Ag", "relative_intensity": null, "raman_active": true, "kinetic_energy": "O 74%, P 24%", "motion": "bends PO₄ groups"}, {"frequency_cm-1": 598, "symmetry": "Au", "relative_intensity": 10, "raman_active": false, "kinetic_energy": "O 80%, P 18%", "motion": "bends PO₄ groups"}, {"frequency_cm-1": 616, "symmetry": "Au", "relative_intensity": 16, "raman_active": false, "kinetic_energy": "O 71%, P 27%", "motion": "bends PO₄ groups"}, {"frequency_cm-1": 625, "symmetry": "Ag", "relative_intensity": null, "raman_active": true, "kinetic_energy": "O 77%, P 19%", "motion": "bends PO₄ groups"}, {"frequency_cm-1": 915, "symmetry": "Au", "relative_intensity": 17, "raman_active": false, "kinetic_energy": "O 93%", "motion": "stretches P–O"}, {"frequency_cm-1": 919, "symmetry": "Ag", "relative_intensity": null, "raman_active": true, "kinetic_energy": "O 94%", "motion": "stretches P–O"}, {"frequency_cm-1": 932, "symmetry": "Ag", "relative_intensity": null, "raman_active": true, "kinetic_energy": "O 59%, P 41%", "motion": "stretches P–O antisymmetrically"}, {"frequency_cm-1": 951, "symmetry": "Au", "relative_intensity": 92, "raman_active": false, "kinetic_energy": "O 58%, P 42%", "motion": "stretches P–O antisymmetrically"}, {"frequency_cm-1": 956, "symmetry": "Au", "relative_intensity": 89, "raman_active": false, "kinetic_energy": "O 73%, P 27%", "motion": "stretches P–O"}, {"frequency_cm-1": 960, "symmetry": "Ag", "relative_intensity": null, "raman_active": true, "kinetic_energy": "O 94%", "motion": "stretches P–O"}, {"frequency_cm-1": 966, "symmetry": "Au", "relative_intensity": 25, "raman_active": false, "kinetic_energy": "O 87%", "motion": "stretches P–O"}, {"frequency_cm-1": 977, "symmetry": "Au", "relative_intensity": 71, "raman_active": false, "kinetic_energy": "O 60%, P 39%", "motion": "stretches P–O antisymmetrically"}, {"frequency_cm-1": 994, "symmetry": "Ag", "relative_intensity": null, "raman_active": true, "kinetic_energy": "O 68%, P 32%", "motion": "stretches P–O antisymmetrically"}, {"frequency_cm-1": 995, "symmetry": "Ag", "relative_intensity": null, "raman_active": true, "kinetic_energy": "O 60%, P 40%", "motion": "stretches P–O antisymmetrically"}, {"frequency_cm-1": 1054, "symmetry": "Au", "relative_intensity": 95, "raman_active": false, "kinetic_energy": "O 58%, P 42%", "motion": "stretches P–O antisymmetrically"}, {"frequency_cm-1": 1056, "symmetry": "Ag", "relative_intensity": null, "raman_active": true, "kinetic_energy": "O 57%, P 42%", "motion": "stretches P–O antisymmetrically"}, {"frequency_cm-1": 1081, "symmetry": "Au", "relative_intensity": 66, "raman_active": false, "kinetic_energy": "O 57%, P 43%", "motion": "stretches P–O antisymmetrically"}, {"frequency_cm-1": 1088, "symmetry": "Ag", "relative_intensity": null, "raman_active": true, "kinetic_energy": "O 56%, P 44%", "motion": "stretches P–O antisymmetrically"}, {"frequency_cm-1": 1093, "symmetry": "Au", "relative_intensity": 100, "raman_active": false, "kinetic_energy": "O 58%, P 42%", "motion": "stretches P–O antisymmetrically"}, {"frequency_cm-1": 1138, "symmetry": "Ag", "relative_intensity": null, "raman_active": true, "kinetic_energy": "O 56%, P 43%", "motion": "stretches P–O antisymmetrically"}]}, "structure": {"cell": {"a": 5.628, "b": 6.863, "c": 9.485, "alpha": 109.29, "beta": 101.3, "gamma": 98.47}, "sites": [["Sr", "2i", 0.2336, 0.1928, 0.438], ["Ca", "2i", 0.4858, 0.5826, 0.8378], ["Fe", "2i", 0.1296, 0.8405, 0.0582], ["P", "2i", 0.1164, 0.5843, 0.2813], ["P", "2i", 0.3398, 0.0362, 0.797], ["O", "2i", 0.079, 0.4166, 0.1155], ["O", "2i", 0.1104, 0.4573, 0.658], ["O", "2i", 0.128, 0.963, 0.865], ["O", "2i", 0.1589, 0.8035, 0.2702], ["O", "2i", 0.2384, 0.001, 0.628], ["O", "2i", 0.353, 0.5547, 0.3785], ["O", "2i", 0.4534, 0.0906, 0.1864], ["O", "2i", 0.4706, 0.271, 0.8999]], "relaxed_in": "r²SCAN+U (U = 2.5 eV on Fe)", "starting_structure": "a calculated one from the Materials Project"}, "ground_state": {"method": "r²SCAN+U", "program": "dft", "energy_above_hull_meV_per_atom": 15, "magnetic_order": "antiferromagnetic"}, "notes_on_the_results": {"notes": ["The second strongest line, at 1054 cm⁻¹, is 95% as strong as the strongest, so a small error could make them change places.", "The Born charges, as means over directions and each element's atoms, are 2.62 for Sr, 2.39 for Ca, 2.30 for Fe, 3.42 for P and −1.77 for O. A line's dipole needn't follow from the mean Born charges, since their principal values run from −2.78 to −1.13 for O.", "The remaining notes are on the crystal's structure and ground state.", "The lowest calculated mixture of competing phases rests on the fitted energy of Fe, with which that metal's compounds are usually off by 0.1 eV for each of its atoms, and seldom by over 0.3. Alloys and other metal-rich compounds of Fe are left out in r²SCAN+U, and one of them might lower the mixture."]}, "run_times": {"this_property": ["r²SCAN+U finite-difference Γ-point phonons with their ground state (52 atoms, 18 k-points, spin-polarised): 93 min on 16 vCPUs (Intel Xeon).", "r²SCAN+U single point with Berry-phase polarisation, 79 runs (52 atoms, 3×3×3 k-mesh, spin-polarised): 28 s to 2.6 min each on 16 vCPUs, summing to 1.8 h.", "HSE06 single point (52 atoms, 8 k-points, spin-polarised): 25 min on 16 vCPUs (Intel Xeon).", "HSE06 DFPT permittivity and Born charges with their ground state (52 atoms, 8 k-points, further k-points of its own for the field's response, spin-polarised): 22 min on 32 vCPUs (Intel Xeon).", "Together these used 72 vCPU-hours."]}}